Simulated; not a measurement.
{"formula": "Ge2IBr3", "space_group": "C2/m", "property": "band gap", "method": {"name": "HSE06, without phonons or spin–orbit coupling, but for the values that name the coupling", "program": "dft", "known_error": "In our tests on 31 oxides and halides of Zn, Cd, Ga, In, Ge, Sn or Sb, HSE06's gap was nearly always narrower than the measured one, by 0.55 eV on average."}, "notes": ["HSE06's band edges were sought on its k-mesh, at points where the ground state's bands lie at or near their edges, and where its own levels pointed to a narrower gap. So a place that symmetry doesn't fix is usually taken from those bands, and is only rough.", "The change that spin–orbit coupling makes to the gap is from HSE06 made self-consistent with it.", "Coordinates of k are in the reciprocal axes of the conventional cell."], "structure": {"cell": {"a": 17.557, "b": 4.058, "c": 14.27, "beta": 131.95}, "sites": [["Ge", "4i", 0.2458, 0, 0.3764], ["Ge", "4i", 0.2344, 0, 0.8669], ["I", "4i", 0.3832, 0, 0.8142], ["Br", "4i", 0.1308, 0, 0.9425], ["Br", "4i", 0.1282, 0, 0.4271], ["Br", "4i", 0.3809, 0, 0.3044]], "relaxed_in": "r²SCAN+rVV10", "starting_structure": "a calculated one from the Alexandria database"}, "values": {"band_gap_eV": 2.73, "gap_type": "indirect", "valence_top_at": "near k = (1, 0.11, −1)", "conduction_bottom_at": "zone-boundary point k = (1, 0, −1)", "least_direct_gap_eV": 2.78, "least_direct_gap_at": "zone-boundary point k = (1, 0, −1)", "band_gap_with_spin_orbit_eV": 2.63, "least_direct_gap_with_spin_orbit_eV": 2.66}, "ground_state": {"method": "r²SCAN+rVV10", "program": "dft", "energy_above_hull_meV_per_atom": 17, "band_gap_eV": 2.26, "band_gap_with_spin_orbit_eV": 2.17, "magnetic_order": "none"}, "notes_on_the_results": {"notes": ["At their nearest, the two edges' k-points lie 0.17 Å⁻¹ apart."]}, "run_times": {"this_property": ["HSE06 single point with band energies, 2 runs (12 atoms): 9 s (16 k-points, bands at 1 k-point) and 16 s (36 k-points, bands at 6 k-points) on 16 vCPUs (AMD EPYC).", "HSE06+SOC single point with band energies (12 atoms, 16 k-points, bands at 1 k-point): 57 s on 32 vCPUs (Intel Xeon).", "Together these used 37 vCPU-minutes."]}}